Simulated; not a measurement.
{"formula": "Be2SeS", "space_group": "P-4m2", "property": "band gap", "method": {"name": "HSE06, without phonons or spin–orbit coupling, but for the values that name the coupling", "program": "dft", "known_error": "In our tests on 150 semiconductors to which it gave 1 to 4 eV, HSE06 missed the measured gap by 0.3 eV on average, and was up to about 1 eV too narrow in ionic ones."}, "notes": ["The change that spin–orbit coupling makes to the gap is from HSE06 made self-consistent with it.", "In our tests on 16 gaps under 4 eV, HSE06 with the coupling was 0.2 eV narrower than measured on average, and it can be 1 eV narrower in an ionic crystal."], "caution": "The crystal's structure or ground state is in some doubt; see the notes after the results.", "values": {"band_gap_eV": 3.4, "gap_type": "indirect", "valence_top_at": "Γ", "conduction_bottom_at": "M", "least_direct_gap_eV": 3.63, "least_direct_gap_at": "Γ", "band_gap_with_spin_orbit_eV": 3.29, "least_direct_gap_with_spin_orbit_eV": 3.51}, "structure": {"cell": {"a": 3.547, "c": 5.014}, "sites": [["Be", "2g", 0, 0.5, 0.2634], ["Se", "1a", 0, 0, 0], ["S", "1c", 0.5, 0.5, 0.5]], "relaxed_in": "r²SCAN", "starting_structure": "a calculated one, made by putting other elements into a structure from the Materials Project or the Crystallography Open Database and relaxing it with the learned potential PET-OMat"}, "ground_state": {"method": "r²SCAN", "program": "dft", "energy_above_hull_meV_per_atom": 16, "band_gap_eV": 2.97, "magnetic_order": "none"}, "notes_on_the_results": {"notes": ["The remaining notes are on the crystal's structure and ground state.", "Another structure of this formula, one from Alexandria in space group I-42d, lies 6 meV per atom below the crystal."]}, "run_times": {"this_property": ["HSE06 single point with band energies (4 atoms, 245 k-points, bands at 1 k-point): 11 s on 16 vCPUs (AMD EPYC).", "r²SCAN+SOC single point with band energies (4 atoms, 96 k-points, with a search for the band edges over many further k-points): 19 s on 4 vCPUs (AMD EPYC).", "HSE06+SOC single point with band energies (4 atoms, 245 k-points, bands at 1 k-point): 48 s on 16 vCPUs (AMD EPYC).", "Together these used 17 vCPU-minutes."]}}